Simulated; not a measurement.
{"formula": "Ba2LaIn3", "space_group": "Cmmm", "property": "plasma frequency and Fermi velocity", "method": {"name": "r²SCAN", "program": "The DFT code and BoltzTraP2 26.3.1", "known_error": "In our tests on 28 metals, its plasma frequencies missed the measured ones by 13% in the median and were mostly too high, most of all in the magnets Fe and FeSn, at 1.7 and 2.6 times the measured."}, "notes": ["BoltzTraP2 interpolated the bands from 1567 irreducible k-points. The sums over the Fermi surface are at 300 K, without spin–orbit coupling. The plasma frequency is Drude's, unscreened. All electrons are taken to have one mean free path λ, which isn't calculated. Correlations that make electrons heavier are left out."], "values": {"plasma_frequency_eV": 2.18, "rms_fermi_velocity_1e5_m_per_s": 3.76, "resistivity_times_mean_free_path_1e-16_ohm_m2": 43.5, "lowest_plasma_frequency_eV": 1.63, "highest_plasma_frequency_eV": 2.66, "resistivity_times_mean_free_path_along_best_axis_1e-16_ohm_m2": 29.6, "resistivity_times_mean_free_path_along_worst_axis_1e-16_ohm_m2": 76.2}, "structure": {"cell": {"a": 5.899, "b": 17.948, "c": 8.165}, "sites": [["Ba", "2a", 0, 0, 0], ["Ba", "2d", 0, 0, 0.5], ["Ba", "4i", 0, 0.3332, 0], ["La", "4j", 0, 0.3459, 0.5], ["In", "4l", 0, 0.5, 0.2557], ["In", "8n", 0, 0.1791, 0.2939]], "relaxed_in": "r²SCAN", "starting_structure": "a calculated one from the Alexandria database"}, "ground_state": {"method": "r²SCAN", "program": "dft", "energy_above_hull_meV_per_atom": 54, "magnetic_order": "none"}, "notes_on_the_results": {"notes": ["The plasma frequency is 2.66 eV along b, 2.13 along a and 1.63 along c, with a root mean square of 2.18. On their own k-mesh, these sums have 0.46 states per eV and atom at the Fermi level.", "The resistivity times λ is 29.6 × 10⁻¹⁶ Ω m² along b, 45.4 along a and 76.2 along c, with a harmonic mean of 43.5."]}, "run_times": {"this_property": ["r²SCAN single point with band energies, 9 runs (12 atoms, 120 k-points): from 14 s (bands at 40 k-points) to 1.7 min (bands at 1,567 k-points) on 16 vCPUs (AMD EPYC), summing to 5.8 min.", "BoltzTraP2, band interpolation and Boltzmann transport, 5 runs (12 atoms, 9 bands): from 3 s (40 irreducible k-points) to 17 s (1,567 irreducible k-points) on 4 vCPUs (AMD EPYC), summing to 33 s.", "Together these used 96 vCPU-minutes."]}}